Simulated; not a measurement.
{"formula": "Na5AsS4Cl2", "space_group": "Amm2", "property": "orbital make-up of the electronic states", "method": {"name": "r²SCAN+rVV10, with Löwdin's projections of the states", "program": "our DFT code", "known_error": "In our tests on 61 crystals, our DFT code and VASP agreed within 0.05 eV on a centre and 1 point on a share nine times in ten, but another choice of orbitals often changes a share by 10 to 60% of itself, and typically moves a centre by 0.1 eV, or by 0.3 for an early metal's d and 0.7 for a metal's p."}, "notes": ["Our DFT code projects the states on free atoms' orbitals, made orthogonal by Löwdin's method, and our own script averages over energy, so counts and shares are approximate.", "A shell's centre is the mean energy of the middle 80% of its filled states, over all its element's atoms, and its marks are the means around their 10% and 90% points. Its count includes its share of the bonds, so a formally empty shell has one too.", "Energies are from the valence-band top, and states are counted down to −17 eV. A shell may have gaps between its marks, so its centre is a mean and needn't be a level. Weight in a distant band can pull a mark far out, and the centre too.", "The shares of the highest filled and the lowest empty state are means over any states that are degenerate with them. Those within 0.3 eV can differ, since a flatter band nearby can outweigh that state.", "The rest of the states lies in shells that aren't named, such as most elements' outer s, or in no orbital, as between the atoms. Most metals' empty p shells aren't projected on, so their neighbours' counts and shares take in part of that weight.", "The remaining notes are on the crystal's structure and ground state.", "The gap in r²SCAN+rVV10 is typically 20 to 30% too narrow, by our tests."], "values": {"filled_shells": {"As 4s": {"electrons_per_atom": 1.4, "centre_eV": -12.68, "lower_mark_eV": -14.9, "upper_mark_eV": -8.0}, "As 4p": {"electrons_per_atom": 2.7, "centre_eV": null, "lower_mark_eV": null, "upper_mark_eV": -3.9}, "S 3p": {"electrons_per_atom": 4.8, "centre_eV": -1.58, "lower_mark_eV": -4.5, "upper_mark_eV": -0.4}, "Cl 3p": {"electrons_per_atom": 5.8, "centre_eV": -2.39, "lower_mark_eV": -3.0, "upper_mark_eV": -1.5}}, "shares_within_0.3_eV_of_the_valence_band_top_percent": {"S 3p": 98, "Cl 3p": 1, "the rest": 1}, "shares_within_0.3_eV_of_the_conduction_band_bottom_percent": {"S 3p": 60, "As 4s": 25, "Cl 3p": 1, "the rest": 14}, "shares_of_the_highest_filled_state_percent": {"S 3p": 98, "Cl 3p": 1, "the rest": 1}, "shares_of_the_lowest_empty_state_percent": {"S 3p": 61, "As 4s": 26, "Cl 3p": 1, "the rest": 13}}, "structure": {"cell": {"a": 8.071, "b": 10.726, "c": 6.689}, "sites": [["Na", "2a", 0, 0, 0], ["Na", "8f", 0.2543, 0.1957, 0.4852], ["As", "2b", 0.5, 0, 0.9718], ["S", "4c", 0.2826, 0, 0.78], ["S", "4e", 0.5, 0.1624, 0.1667], ["Cl", "4d", 0, 0.198, 0.2271]], "relaxed_in": "r²SCAN+rVV10", "starting_structure": "a calculated one, made by putting other elements into a structure from the Materials Project or the Crystallography Open Database and relaxing it with the learned potential PET-OMat"}, "ground_state": {"method": "r²SCAN+rVV10", "program": "our DFT code", "energy_above_hull_meV_per_atom": 48, "magnetic_order": "none"}, "notes_on_the_results": {"notes": ["Part of As 4p lies far down, among the s bands, which pull its lower mark down to −12.0 eV, and can pull its centre too, which comes out at −6.46 eV, so neither is given as a value."]}, "run_times": {"this_property": ["Our DFT code, r²SCAN+rVV10 single point with density of states (12 atoms, 75 k-points, 700-point k-mesh for the density of states): 32 s on 16 vCPUs (Intel Xeon)."]}}